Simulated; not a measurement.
{"formula": "Na3AgNp2Te6", "space_group": "C2/m", "property": "electric field gradients and quadrupole couplings", "method": {"name": "r²SCAN+rVV10", "program": "dft", "known_error": "In our tests on 74 crystals, none a known magnet or with a U, 83 quadrupole couplings lay typically 10% from the measured ones, but small ones can be far off, and in four salts with nearly degenerate d orbitals Fe's Mössbauer splittings were mostly 1.6 to 3 times too large."}, "notes": ["The gradients are for atoms at rest. Vzz is the tensor's principal value of largest size. A coupling is the size of eQVzz/h, for the isotope's tabulated quadrupole moment Q (Stone, IAEA, INDC(NDS)-0833, 2021). A site's number counts its element's sites in the structure's order.", "Spin–orbit coupling is left out, which can move the gradients at and beside Np and Te. In our tests it moved some heavy elements' by next to nothing, and Bi's in Bi₂Se₃ by over half.", "The gradients are those of the magnetic state, whose order, uneven filling of the orbitals or slight distortion can give a site a gradient or an asymmetry that the structure's symmetry forbids. Where it makes a site's atoms differ, the largest is given. An NQR line leaves out the hyperfine field of that order, which would split it.", "The remaining notes are on the crystal's structure and ground state.", "A partly filled 5f shell has several states in r²SCAN, and a calculation can end in one that is up to 0.1 eV per atom above the lowest, with another gap and another ranking of the magnetic orders.", "The ground state's moments on neptunium are the spins alone, without the orbital moments that spin–orbit coupling brings. The real moments on neptunium, and their order, may be quite different, or they may vanish.", "With moments on an open 5f shell, the gap in r²SCAN+rVV10 was typically one to two thirds of HSE06's in our tests, both without spin–orbit coupling, which may narrow them.", "r²SCAN+rVV10 can choose the wrong magnetic order, or give one to a crystal that really has none."], "caution": "Some of these results are doubtful; see the notes after them.", "values": {"sites": {"Na1": {"Vzz_1e21_V_per_m2": -0.32, "asymmetry": 0.03, "Vzz_axis": "towards a neighbouring Te", "isotope": "23Na", "quadrupole_coupling_size_MHz": 0.813, "highest_NQR_line_MHz": 0.407}, "Na2": {"Vzz_1e21_V_per_m2": -0.163, "asymmetry": 0.99, "isotope": "23Na", "quadrupole_coupling_size_MHz": 0.411, "highest_NQR_line_MHz": 0.236}, "Ag": {"Vzz_1e21_V_per_m2": 0.95, "asymmetry": 0.19}, "Np": {"Vzz_1e21_V_per_m2": null}, "Te1": {"Vzz_1e21_V_per_m2": 5.3, "asymmetry": 0.1}, "Te2": {"Vzz_1e21_V_per_m2": 5.65, "asymmetry": 0.14}}}, "structure": {"cell": {"a": 7.594, "b": 13.165, "c": 7.82, "beta": 108.91}, "sites": [["Na", "2a", 0, 0, 0], ["Na", "4g", 0, 0.3356, 0], ["Ag", "2d", 0, 0.5, 0.5], ["Np", "4h", 0, 0.1667, 0.5], ["Te", "4i", 0.2402, 0, 0.7348], ["Te", "8j", 0.247, 0.331, 0.7341]], "relaxed_in": "r²SCAN+rVV10", "starting_structure": "a calculated one from the Alexandria database"}, "ground_state": {"method": "r²SCAN+rVV10", "program": "dft", "energy_above_hull_meV_per_atom": 69, "magnetic_order": "antiferromagnetic"}, "notes_on_the_results": {"notes": ["In 10²¹ V/m², Vzz comes out as −0.49 (asymmetry 0.33) at Np. That isn't given as a value, since the f shell may be partly filled, and this calculation can't be relied on for which of its orbitals are filled.", "Where the asymmetry is near 1, Vzz's sign and axis say little.", "The remaining notes are on the crystal's structure and ground state.", "The ground state's band edges weren't searched for again with spin–orbit coupling, so its gap with that may be too wide."]}, "run_times": {"this_property": ["r²SCAN+rVV10 single point with electric field gradients (24 atoms, 147 k-points, spin-polarised): 5.3 min on 16 vCPUs (Intel Xeon)."]}}